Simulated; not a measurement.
{"formula": "RbAuI3", "space_group": "C2/m", "property": "relaxed structure and ground state", "method": {"name": "revPBE+D3", "program": "dft", "in_general": "The crystal is relaxed with density functional theory in a plane-wave PAW code, using revPBE+D3, with spin. That is revPBE, a GGA functional, with the D3(BJ) correction for dispersion forces. DFT starts from a learned potential's guess (PET-MAD or PET-OMat) where that lies near the starting structure, and from the starting structure too where the guess goes far. A few collinear magnetic orders are tried wherever a moment survives, and the relaxation keeps the starting symmetry unless such an order lowers it. All this is at 0 K, for perfectly ordered crystals, without zero-point energy, spin–orbit coupling or a Hubbard U.", "caveats": ["Spin–orbit coupling, which is left out, may narrow or close this gap. In our tests on 207 iodides, pooled over methods from PBE and r²SCAN to hybrids and G₀W₀, it took 0.2 eV off the gap in the median, and up to 0.5."]}, "structure": {"cell": {"a": 13.64, "b": 7.977, "c": 8.437, "beta": 120.59}, "sites": [["Rb", "4i", 0.2362, 0, 0.7309], ["Au", "2a", 0, 0, 0], ["Au", "2d", 0, 0.5, 0.5], ["I", "4i", 0.2238, 0, 0.159], ["I", "8j", 0.0311, 0.2617, 0.3014]], "relaxed_in": "revPBE+D3", "starting_structure": "a measured one from the Crystallography Open Database", "before_relaxation": {"space_group": "C2/m", "cell": {"a": 13.594, "b": 7.932, "c": 8.725, "beta": 119.74}, "sites": [["Rb", "4i", 0.2328, 0, 0.7357], ["Au", "2a", 0, 0, 0], ["Au", "2d", 0, 0.5, 0.5], ["I", "4i", 0.2172, 0, 0.1493], ["I", "8j", 0.0357, 0.2656, 0.3177]]}}, "values": {"volume_Å3_per_atom": 39.51, "density_g_per_cm3": 5.57, "formation_energy_eV_per_atom": -0.613, "band_gap_eV": 0.31, "least_direct_gap_eV": 0.36, "magnetic_order": "none"}, "measured": ["Measured at 295 K: a = 13.594 Å, b = 7.932 Å, c = 8.725 Å and β = 119.74° (Matsushita et al., Acta Crystallographica E, 2005; COD 2206809). The relaxed volume is 3.3% smaller. In the measured cell, the relaxed fractional coordinates put every atom within 0.13 Å of its measured place. One Au atom's 2 nearest I in the measured crystal lie at a mean of 2.57 Å, and in the relaxed one the same atoms lie at a mean of 2.64 Å. Either the calculation or the measurement may be at fault, since published coordinates are often much less sure than the cell."], "notes_on_the_results": {"notes": ["Relaxed RbAuI₃: space group C2/m, 10 atoms in the primitive cell, 39.51 Å³ per atom, 5.57 g/cm³", "Neighbours: Rb has 9 I at 3.70 to 4.09 Å [3 more I at 4.74 to 4.82 Å]. Au1 has 6 I (2 at 2.64 and 4 at 3.15 Å, the nearest two 180° apart). Au2 has 6 I (4 at 2.71 and 2 at 3.38 Å) [AuI₄ square]. I1 has 2 Au at 2.64 and 3.38 Å and 3 Rb (1 at 3.70 and 2 at 4.07 Å). I2 has 2 Au at 2.71 and 3.15 Å (165° apart) and 3 Rb (1 at 3.83, 1 at 3.87 and 1 at 4.09 Å).", "Formation energy: −0.613 eV per atom, from bcc Rb (space group Im-3m), fcc Au (space group Fm-3m) and solid I₂ (space group Cmce).", "Magnetism: no moments survive from a start with parallel spins.", "Band gap (revPBE+D3): 0.31 eV, indirect, from a point near k = (0.57, 0, −0.42) to a point near k = (0, 0.5, 0). The least direct gap is 0.36 eV, at a point near k = (0.07, 0.46, 0). Spin–orbit coupling, which is left out, may narrow or close this gap. In our tests on 207 iodides, pooled over methods from PBE and r²SCAN to hybrids and G₀W₀, it took 0.2 eV off the gap in the median, and up to 0.5. Here k is in the reciprocal axes of the conventional cell."]}, "run_times": {"this_calculation": ["revPBE+D3 single point, 2 runs (10 atoms): 16 s (24 k-points, spin-polarised) and 35 s (128 k-points) on 4 vCPUs (Intel Xeon).", "revPBE+D3 relaxation (10 atoms, 48 k-points, 8 steps): 49 s on 4 vCPUs (Intel Xeon).", "revPBE+D3 relaxation (10 atoms, 105 k-points, 5 steps): 22 s on 16 vCPUs (Intel Xeon).", "revPBE+D3 single point with band energies (10 atoms, 60 k-points, bands at 118 k-points): 14 s on 16 vCPUs (Intel Xeon).", "revPBE+D3 single point with band energies, 3 runs (10 atoms, 60 k-points): from 15 s (bands at 8 k-points) to 26 s (bands at 66 k-points) on 4 vCPUs (Intel Xeon), summing to 66 s.", "s-dftd3, D3 dispersion energies at several volumes (10 atoms): 1 s on 4 vCPUs (Intel Xeon).", "Together these used 21 vCPU-minutes."]}}